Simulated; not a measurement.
{"series": "The resistivity of foreign atoms between the sites of Al3Ta", "what_changes": "the foreign element", "about": "These values are gathered from the members' own records, and the series may have further members that aren't given here. A pair of members is compared in the methods that have both. The methods disagree on it if two put it in opposite orders, each by more than any stated margin, and it's otherwise too close to tell if one is within that margin. Signs are counted likewise. A percentage is null where the mean size is within the margin. Agreement between methods doesn't show that they're right.", "quantities": [{"quantity": "the added resistivity in the dilute limit, in µΩ·cm per at.%, as a mean over directions", "methods_and_checks": ["The cold residual resistivity of a lone relaxed defect, by plane-wave PAW DFT, with no spin–orbit coupling. This method passed its lab check on elemental metals. The main method differed from the measured residual resistivities of 67 solutes and vacancies, in 12 elemental metals, by 30% on average, where our limit for passing is 35%. The 6 vacancies were off by a factor of 1.6 on average (5 too high), and the 12 solutes in cobalt by a factor of 1.6 on average (11 too low). The worst was a magnetic solute, too low by a factor of 4.9 in r²SCAN, but within a quarter in three other functionals. The main method differed from 6 less certain values, among them Ru's only two, by a factor of 2.3 on average. We found no measurement for Rh, Ir or a compound."], "members": [{"member": "C", "note": "Defects add very much in this crystal, as they do in semimetals. The value is only the slope at vanishing concentration, with the pure, cold crystal's Fermi level. A whole at.% would shift and blur the bands, and may add far less, as it may at room temperature. The small cell's value is 35% higher, so the large one's may not have converged. Spin–orbit coupling, which these values lack, raises the small cell's by 40%. In r²SCAN the program warns that the defect's disturbance fills the supercell.", "r²SCAN": 85.0, "PBEsol": 73.8, "RPBE": 73.1, "LAK": 74.5}, {"member": "N", "note": "Defects add very much in this crystal, as they do in semimetals. The value is only the slope at vanishing concentration, with the pure, cold crystal's Fermi level. A whole at.% would shift and blur the bands, and may add far less, as it may at room temperature. Spin–orbit coupling, which these values lack, raises the small cell's by 63%.", "r²SCAN": 46.1, "PBEsol": 37.5, "RPBE": 33.5, "LAK": 36.8}, {"member": "O", "note": "Defects add very much in this crystal, as they do in semimetals. The value is only the slope at vanishing concentration, with the pure, cold crystal's Fermi level. A whole at.% would shift and blur the bands, and may add far less, as it may at room temperature. Spin–orbit coupling, which these values lack, raises the small cell's by 112%. Another form lies within 0.04 eV, and may be the real one.", "r²SCAN": 17.5, "PBEsol": 16.6, "RPBE": 16.5, "LAK": 17.0}, {"member": "Cl", "note": "Defects add very much in this crystal, as they do in semimetals. The value is only the slope at vanishing concentration, with the pure, cold crystal's Fermi level. A whole at.% would shift and blur the bands, and may add far less, as it may at room temperature. Its r²SCAN energy of formation is about 0.3 eV lower than in the small cell, and so may not have converged. Spin–orbit coupling, which these values lack, raises the small cell's by 93%. Another form lies within 0.04 eV, and may be the real one.", "r²SCAN": 35.6, "PBEsol": 33.4, "RPBE": 36.0, "LAK": 36.4}], "agreement": {"margin": 0.1, "all methods": {"on_each_member's_sign": {"agree": 4, "disagree": 0}, "on_each_pair's_order": {"agree": 5, "disagree": 1}}, "PBEsol against r²SCAN": {"on_each_member's_sign": {"agree": 4, "disagree": 0}, "on_each_pair's_order": {"agree": 6, "disagree": 0}, "mean_difference": -5.73, "mean_absolute_difference_as_percent_of_the_mean_size": 12.4, "mean_absolute_difference_in_changes_between_members_as_percent_of_their_mean_size": 17.5}, "RPBE against r²SCAN": {"on_each_member's_sign": {"agree": 4, "disagree": 0}, "on_each_pair's_order": {"agree": 5, "disagree": 1}, "mean_difference": -6.28, "mean_absolute_difference_as_percent_of_the_mean_size": 14.1, "mean_absolute_difference_in_changes_between_members_as_percent_of_their_mean_size": 23.4}, "LAK against r²SCAN": {"on_each_member's_sign": {"agree": 4, "disagree": 0}, "on_each_pair's_order": {"agree": 6, "disagree": 0}, "mean_difference": -4.88, "mean_absolute_difference_as_percent_of_the_mean_size": 11.5, "mean_absolute_difference_in_changes_between_members_as_percent_of_their_mean_size": 20.0}}}]}